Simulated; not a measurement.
{"formula": "Ba4Zn3In", "space_group": "Pmm2", "property": "orbital make-up of the electronic states", "method": {"name": "r²SCAN, with Löwdin's projections of the states", "program": "our DFT code", "known_error": "In our tests on 61 crystals, our DFT code and VASP agreed within 0.05 eV on a centre and 1 point on a share nine times in ten, but another choice of orbitals often changes a share by 10 to 60% of itself, and typically moves a centre by 0.1 eV, or by 0.3 for an early metal's d and 0.7 for a metal's p."}, "notes": ["Our DFT code projects the states on free atoms' orbitals, made orthogonal by Löwdin's method, and our own script averages over energy, so counts and shares are approximate.", "A shell's centre is the mean energy of the middle 80% of its filled states, over all its element's atoms, and its marks are the means around their 10% and 90% points. Its count includes its share of the bonds, so a formally empty shell has one too.", "In our tests against measurement (in arXiv:1505.05245 and arXiv:2007.11150), r²SCAN put the d states of Zn and Cd 1.6 to 3.2 eV too high.", "Energies are from the Fermi level, and states are counted down to −17 eV. A shell may have gaps between its marks, so its centre is a mean and needn't be a level. Weight in a distant band can pull a mark far out, and the centre too.", "Densities of states are of both spins, and are converged to about 5%, except beside narrow peaks and in dips. Those at the Fermi level are averaged over about 0.1 eV, so beside a steep edge they take in its tail.", "The rest of the states lies in shells that aren't named, such as most elements' outer s, or in no orbital, as between the atoms. Most metals' empty p shells aren't projected on, so their neighbours' counts and shares take in part of that weight.", "The empty d shell of Ba is projected on for the shares, and not for the counts.", "The d shell of Ba is wide enough to take in part of the neighbours' states, so its weight at the Fermi level can be too high.", "These states are calculated without spin–orbit coupling, which would split Ba 5p and In 5p."], "structure": {"cell": {"a": 4.777, "b": 5.391, "c": 11.351}, "sites": [["Ba", "1a", 0, 0, 0], ["Ba", "1b", 0, 0.5, 0.4994], ["Ba", "1c", 0.5, 0, 0.6923], ["Ba", "1d", 0.5, 0.5, 0.2106], ["Zn", "1a", 0, 0, 0.3158], ["Zn", "1b", 0, 0.5, 0.798], ["Zn", "1c", 0.5, 0, 0.3899], ["In", "1d", 0.5, 0.5, 0.8977]], "relaxed_in": "r²SCAN", "starting_structure": "a calculated one from the Alexandria database"}, "values": {"filled_shells": {"Ba 5p": {"electrons_per_atom": 6.0, "centre_eV": -14.37, "lower_mark_eV": -14.7, "upper_mark_eV": -14.2}, "Zn 3d": {"electrons_per_atom": 10.0, "centre_eV": -7.23, "lower_mark_eV": -7.5, "upper_mark_eV": -6.9}, "In 5s": {"electrons_per_atom": 1.7, "centre_eV": -5.24, "lower_mark_eV": -7.0, "upper_mark_eV": -2.5}, "In 5p": {"electrons_per_atom": 3.5, "centre_eV": -1.33, "lower_mark_eV": -4.9, "upper_mark_eV": -0.4}}, "states_at_the_fermi_level_per_eV_per_atom": 0.68, "mean_states_per_eV_per_atom_in_ranges_from_the_fermi_level": {"−1.5 to 0 eV": 0.71, "−0.3 to 0 eV": 0.74, "0 to 0.3 eV": 0.96, "0 to 1.5 eV": 0.95}, "shares_at_the_fermi_level_percent": {"Ba 5d": 70, "In 5p": 9, "the rest": 20}, "states_at_the_fermi_level_per_eV_per_atom_of_its_element": {"Ba 5d": 0.95, "Zn 3d": 0.006, "In 5s": 0.014, "In 5p": 0.49}}, "ground_state": {"method": "r²SCAN", "program": "our DFT code", "energy_above_hull_meV_per_atom": 30, "magnetic_order": "none"}, "notes_on_the_results": {"notes": ["Within 1.5 eV of the Fermi level the density of states, per eV and atom and averaged over about 0.1 eV, is highest (1.34) at +1.35 eV. Within 1.5 eV of the Fermi level it is lowest (0.33) at the lower end of that range."]}, "run_times": {"this_property": ["Our DFT code, r²SCAN single point with density of states, 2 runs (8 atoms, 168 k-points, 1,008-point k-mesh for the density of states): 41 to 56 s each on 16 vCPUs (AMD EPYC).", "Of these, the runs added for the analysis of the shells (methods run: r²SCAN) used 15 vCPU-minutes.", "Of these, the runs added for the analysis of the Fermi level (methods run: r²SCAN) used 11 vCPU-minutes.", "A calculation may also rest on runs that weren't added for it."]}}